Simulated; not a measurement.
{"formula": "BaYBO4", "space_group": "P2_1/m", "property": "elastic stiffness", "method": {"name": "r²SCAN, from the stresses under strains of about 1% with the atoms relaxed, at 0 K", "program": "dft", "known_error": "In our tests of r²SCAN on semiconductors and insulators without moments, the bulk modulus was typically 6% from the measured one (167 crystals), and the shear modulus 4%, mostly too high (57)."}, "notes": ["The constants are the independent ones, in Voigt's notation, with x along a and y in the plane of a and b.", "The first three moduli are a polycrystal's, as Hill's means of Reuss's and Voigt's bounds, and they give the sound speeds and the Debye temperature. The hydrostatic bulk modulus is a single crystal's, in the limit of zero pressure. The minimum conductivity is Cahill's estimate of what vibrations alone would carry in the same solid fully disordered, at high temperature, and isn't the crystal's.", "An elastically stable crystal can still have unstable vibrations.", "The remaining notes are on the crystal's structure and ground state.", "The gap in r²SCAN is typically 20 to 30% too narrow, by our tests."], "caution": "Some of these results are doubtful; see the notes after them.", "structure": {"cell": {"a": 4.941, "b": 5.362, "c": 7.283, "beta": 111.33}, "sites": [["Ba", "2e", 0.1776, 0.25, 0.4135], ["Y", "2e", 0.2852, 0.25, 0.9679], ["B", "2e", 0.6924, 0.25, 0.8119], ["O", "2e", 0.8685, 0.25, 0.0298], ["O", "2e", 0.8755, 0.25, 0.692], ["O", "4f", 0.4983, 0.5246, 0.2242]], "relaxed_in": "r²SCAN", "starting_structure": "a calculated one from the Alexandria database"}, "values": {"bulk_modulus_GPa": 81.1, "shear_modulus_GPa": 27.0, "young_modulus_GPa": 73.0, "poisson_ratio": 0.35, "elastically_stable": true, "elastic_constants_GPa": {"C11": 122, "C12": 47.7, "C13": 53.5, "C22": 159, "C23": 77.5, "C33": 223, "C44": 50.7, "C55": 17.5, "C66": 9.7, "C15": -29.0, "C25": -4.6, "C35": 6.2, "C46": -4.7}, "density_g_per_cm3": 5.56, "hydrostatic_bulk_modulus_GPa": 66.5, "bulk_modulus_bounds_GPa": [66.5, 95.7], "shear_modulus_bounds_GPa": [16.8, 37.3], "universal_anisotropy_index": 6.5, "bulk_over_shear_modulus": 3.0, "young_moduli_along_x_y_z_GPa": [53.3, 124, 151], "linear_compressibilities_along_x_y_z_per_TPa": [11.7, 3.39, -0.08], "longitudinal_sound_speed_km_per_s": 4.59, "transverse_sound_speed_km_per_s": 2.2, "mean_sound_speed_km_per_s": 2.48, "debye_temperature_K": 315, "minimum_lattice_thermal_conductivity_W_per_m_K": 0.91}, "ground_state": {"method": "r²SCAN", "program": "dft", "energy_above_hull_meV_per_atom": 66, "magnetic_order": "none"}, "notes_on_the_results": {"notes": ["The crystal is so anisotropic that its polycrystal's moduli are only a rough guide."]}, "run_times": {"this_property": ["r²SCAN relaxation in a fixed cell for the elastic constants, 9 runs (14 atoms, 96 k-points): from 8 s (3 steps) to 17 s (5 steps) on 16 vCPUs (AMD EPYC), summing to 1.9 min."]}}